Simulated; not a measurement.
{"formula": "Fe3Pt", "space_group": "Pmmm", "property": "optical response and colour of a metal", "method": {"name": "r²SCAN", "program": "dft", "known_error": "In our tests on 21 metals, its reflectance near 633 nm missed the measured one by 4 percentage points in the median, but by 19 to 28 in copper, TiN and AuAl₂, and in an earlier test by 38 in VN."}, "notes": ["The spectrum is that of independent particles, without local fields or spin–orbit coupling. The free electrons' damping isn't calculated, but taken as 0.1 eV. The transitions between bands are smeared by 0.1 eV, and their lifetimes, which would smooth peaks and dips, are left out.", "A reflectance is a flat surface's at normal incidence, and the colour is that of its mirror reflection in daylight. They and ε are means over polarisations. The film is free-standing and has that mean ε, and the sunlight is AM1.5G. The sphere is far smaller than the wavelength, and a value for a range is a mean over photon energy.", "These are the figures of the magnetic order that is given, and can change much with that order. The plasma energy and colour can be far off if the moments are false.", "The lowest plasmon is taken as the first energy at which ε₁ rises through zero with an ε₂ under 2, or under 5 if that zero is sharp.", "The remaining notes are on the crystal's structure and ground state.", "r²SCAN puts the magnetic metals Cr, Fe and Co too low in energy beside many of their compounds, so one that has been made can seem unstable, most of all where that element is among its competing phases.", "r²SCAN can give a metal moments that are too large, or that the real one lacks, and can choose the wrong order."], "caution": "The crystal's structure or ground state is in some doubt; see the notes after the results.", "values": {"unscreened_plasma_energy_of_free_electrons_eV": 6.19, "least_unscreened_plasma_energy_over_polarisations_eV": 5.66, "polarisation_of_plasmon_and_onset": "along b", "lowest_plasmon_eV": null, "interband_onset_eV": null, "reflectance_percent": {"450 nm": 56, "550 nm": 58, "633 nm": 58, "650 nm": 59}, "permittivity_at_633_nm": {"ε1": -3.7, "ε2": 22}, "interband_ε2": {"0.5 eV": 54, "0.75 eV": 38, "1 eV": 27, "1.25 eV": 25, "1.5 eV": 24, "2 eV": 22, "3 eV": 15, "5 eV": 6.5}, "plasmonic_quality_−ε1/ε2_at_633_nm": 0.16, "colour_CIELAB": {"L*": 81, "a*": -1, "b*": 2, "C*": 2}, "sunlight_absorbed_by_an_opaque_piece_percent": 35, "daylight_through_a_10_nm_film_percent": 21, "width_of_hyperbolic_range_eV": 0.0, "absorption_of_a_small_sphere_in_water_um2_per_um3": {"400 to 700 nm": 14, "700 to 1350 nm": 5.1}, "mean_interband_ε2_from_800_to_2500_nm": 31}, "structure": {"cell": {"a": 2.804, "b": 3.16, "c": 5.853}, "sites": [["Fe", "1a", 0, 0, 0], ["Fe", "2t", 0.5, 0.5, 0.2338], ["Pt", "1c", 0, 0, 0.5]], "relaxed_in": "r²SCAN", "starting_structure": "a calculated one from the Alexandria database"}, "ground_state": {"method": "r²SCAN", "program": "dft", "energy_above_hull_meV_per_atom": 31, "magnetic_order": "ferromagnetic"}, "notes_on_the_results": {"notes": ["The free electrons' plasma energy is 6.19 eV (5.7 along a, 6.6 along b and 6.3 along c). The plasmon is given for light polarised along b, where the crystal conducts best. That polarisation's ε₁ first rises through zero at 8.94 eV, but with an ε₂ of 3.0 that is too damped to count as a plasmon. With such a loss a zero counts only if its width is under a fifth of its energy, and this one's width is 5.57 eV. That polarisation has no plasmon up to 24 eV.", "For light polarised along b, the ε₂ of the transitions between bands is already over 1 at 0.3 eV, the lowest energy that is looked at, so no onset is given.", "At 633 nm, depending on the polarisation, it reflects 61% along a, 61% along b and 54% along c, a contrast of 7 points.", "The absorption of a small sphere of it in water has no strong, clear peak between 0.5 and 5 eV, but rises to 81 μm² per μm³ by 5 eV. The sphere's plasmon needs ε₁ near −3.5 and a small ε₂.", "From 7.77 eV to 8 eV, the highest that is looked at, ε₁ is negative for one polarisation and positive for another. But to count as hyperbolic it has to be larger in size than ε₂ in both, and no such range is 0.05 eV wide. Within that stretch it comes nearest at 7.99 eV, where ε is −0.48 + 3.1i along a, −0.86 + 3.3i along b and 0.01 + 3.5i along c.", "The remaining notes are on the crystal's structure and ground state.", "The crystal lies 31 meV per atom above another structure of this formula, one from Alexandria in space group Pm-3n."]}, "run_times": {"this_property": ["r²SCAN single point with independent-particle optics (4 atoms, 3,840 k-points, 1,920-point k-mesh for the optics, 78 bands, k·p interpolation between the k-points, spin-polarised): 77 s on 16 vCPUs (AMD EPYC)."]}}